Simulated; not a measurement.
{"step": "CHCHCCHCHCHCCH* → CHCHCCHCHCHCC* + H*", "face": "Rh(100)", "about": "Part of a network of reactions for the thermal atomic layer deposition of Rh on itself. The slab was cut from the crystal at rev-vdW-DF2's lattice (a = 3.811 Å), and is 7.6 Å thick, with its lowest 60% of atoms held. In rev-vdW-DF2 its surface energy is 14% above that of the lowest face that was tried, (111). In rev-vdW-DF2's tests of this slab with Cl, CO and an adatom, a finer k-mesh than the energies' moved an energy of adsorption by up to 0.01 eV (0.6%), a wider cell (where the site was the same) by 0.007 eV (0.4%), and more held layers by 0.02 eV (1.1%), where the percentages are of those energies' mean size.", "method": "Plane-wave PAW DFT in our DFT code. rev-vdW-DF2 made the structures and vibrations, from starts that learned potentials proposed, and r²SCAN+rVV10, optB88-vdW and RPBE are single points on those structures. optB88-vdW is close kin to rev-vdW-DF2, so their agreement shows little, and RPBE has no dispersion, so it binds large fragments too weakly. A star marks what is adsorbed. Each fragment is alone in its cell on a clean face, where a film that grows is crowded and rough. Energies are electronic, with no zero-point energy unless they say so. The slab is Rh80, with its lowest 48 atoms held, in a cell of 1.16 nm² by 22.5 Å, with a dipole correction. Its k-mesh is 2×2 shifted for structures and 3×3 for energies, which are extrapolated from a Gaussian smearing of 0.2 eV. Each energy had a search for lower electronic states. rev-vdW-DF2's also tested for a magnet, and the other methods have spin only where it found one. Wavenumbers are with the slab held still, so by the reduced mass the stretch of a bond to one of its atoms is too low, by up to about half where that atom is much the lighter. Reactants and products are each at their lowest found, and apart, from runs that aren't among those timed here. Atoms count as bonded within 1.22 times the sum of their covalent radii plus 0.1 Å, and hollows of different stacking aren't told apart.", "search": "The learned potential PET-MAD began 18 scans and 40 guesses with the bonds half made, and refined the lowest, which it also tried at 24 other places. Another learned potential climbed from 32 copies of the lowest tops. DFT tried 1 of the lowest paths, and a lower one may exist. Moves between sites and conformers are taken to be faster than the step. One calculator jumped between all these structures, which is the likely cause of any warning on its trajectory's energy.", "known_errors": ["Against 15 barriers of small molecules on Ru, Rh, Ir and NiAl, derived from measurements (three are those of functionals that match molecular beams, one of them RPBE), the mean absolute error was 0.41 eV (46% of the mean size) in rev-vdW-DF2, 0.50 (55%) in r²SCAN+rVV10, 0.35 (39%) in optB88-vdW and 0.16 (18%) in RPBE. On average rev-vdW-DF2 put the 7 from the gas 0.56 eV (77%) too low, the 5 splittings on the surface 0.29 eV (31%) too low and the 3 recombinations 0.28 eV (22%) too high. In rev-vdW-DF2, 29 differences between them of over 0.2 eV (0.87 on average) were 58% off, and 86% had the right sign. So rev-vdW-DF2 missed our pass mark (0.2 eV and 25%, with differences under 50% off and 85% right in sign). RPBE met it. Trends between faces are barely tested. No measured case had a halogen, a precursor or a large ligand, or was on Mo or a silicide.", "A random 162 steps were searched again on PET-MAD alone, about three times as hard and from another seed. In rev-vdW-DF2 its top was over 0.1 eV lower (about 14% of a typical barrier) in 24, and that much higher in 11. Only 10 of the lower ones were converged saddles that lead to the products, and those were at most 0.5 eV lower.", "As a test of the program alone, VASP made r²SCAN+rVV10 single points on the same structures for 1099 steps of smaller fragments without spin. Its barriers differed from our DFT code's by a mean 0.004 eV (0.6% of their mean size), and by at most 0.03."], "outcome": "The top is a saddle that was converged on DFT's forces, with a negative curvature along its mode. DFT relaxations from its two sides gave the structures before and after it. Those could stop at 0.05 eV/Å, so either may be a shelf and no true minimum.", "top_above_the_reactants_eV": {"rev-vdW-DF2": 0.85, "r²SCAN+rVV10": 0.8, "optB88-vdW": 0.91, "RPBE": 0.9, "range": "0.11 eV, 13% of their mean size (0.11 eV without RPBE)"}, "reaction_energy_eV": {"rev-vdW-DF2": 0.21, "r²SCAN+rVV10": 0.11, "optB88-vdW": 0.27, "RPBE": 0.27, "range": "0.16 eV, 74% of their mean size (0.16 eV without RPBE)", "signs": "agree"}, "rates": {"about": "By transition-state theory, at kT/h over the highest in free energy of the top and the two sides, with no tunnelling, diffusion or count of equivalent paths. Where two fragments meet, a constant is per site, and is to be multiplied by both coverages. The adsorbate's atoms vibrate harmonically on a rigid slab, with imaginary modes and those under 50 cm⁻¹ raised to that, which understates the entropy of what is loosely bound.", "°C": [200, 300, 400], "forward": {"rev-vdW-DF2_zero_point_change_to_the_top_eV": -0.13, "rev-vdW-DF2_prefactor_over_the_top_at_300_°C_per_s": "1.0e+13", "log10_rate_constant_per_s": {"rev-vdW-DF2": [5.4, 6.8, 7.7], "r²SCAN+rVV10": [5.8, 7.1, 8.1], "optB88-vdW": [4.7, 6.2, 7.3], "RPBE": [4.8, 6.3, 7.3], "range": [1.1, 0.9, 0.8], "range_without_RPBE": [1.1, 0.9, 0.8]}}, "backward": {"rev-vdW-DF2_zero_point_change_to_the_top_eV": -0.01, "rev-vdW-DF2_prefactor_over_the_top_at_300_°C_per_s": "6.2e+12", "log10_rate_constant_per_s": {"rev-vdW-DF2": [6.1, 7.3, 8.2], "r²SCAN+rVV10": [5.5, 6.8, 7.7], "optB88-vdW": [6.1, 7.3, 8.1], "RPBE": [6.2, 7.4, 8.2], "range": [0.7, 0.6, 0.5], "range_without_RPBE": [0.6, 0.5, 0.5]}}}, "in_rev-vdW-DF2": {"apart": {"CHCHCCHCHCHCCH*": "C to 2 Rh (×4); C to 1 Rh (×4)", "CHCHCCHCHCHCC*": "C to 4 Rh; C to 2 Rh (×3); C to 1 Rh (×4)", "H*": "H to 2 Rh"}, "along_the_path": {"before": {"eV_against_the_top_on_the_structures_mesh": -0.81, "parting_C1–H2_Å": 1.1, "bonded": "C to 2 Rh (×4); C to 1 Rh (×4)"}, "top": {"eV_against_the_top_on_the_structures_mesh": 0.0, "parting_C1–H2_Å": 1.58, "bonded": "C to 3 Rh; H to 1 Rh; C to 2 Rh (×3); C to 1 Rh (×4)"}, "after": {"eV_against_the_top_on_the_structures_mesh": -0.64, "parting_C1–H2_Å": 2.93, "bonded": "C to 4 Rh; H to 2 Rh; C to 2 Rh (×3); C to 1 Rh (×4)"}}, "at_the_top": {"bonds_to_the_slab_Å": {"C1–Rh(s)": [1.97, 1.97, 2.47], "H2–Rh(s)": [1.64], "C3–Rh(s)": [2.02, 2.12], "C4–Rh(s)": [2.16], "C6–Rh(s)": [2.23], "C8–Rh(s)": [2.22], "C10–Rh(s)": [2.05, 2.05], "C11–Rh(s)": [2.29], "C13–Rh(s)": [2.0, 2.12]}, "own_bonds_Å": {"C1–C3": 1.39, "C3–C4": 1.43, "C4–C6": 1.46, "C6–C8": 1.45, "C8–C10": 1.44, "C10–C11": 1.45, "C11–C13": 1.42}, "bader_charge_e": -0.85, "bader_charges_e": {"C1": -0.25, "C3": -0.2, "C4": -0.04, "C6": -0.07, "C8": -0.07, "C10": -0.17, "C11": -0.06, "C13": -0.22}, "work_function_eV": {"clean": 5.37, "with_it": 4.6}, "d_band_centre_of_the_bonded_atoms_when_clean_eV": -1.69, "largest_move_of_a_slab_atom_Å": 0.33, "wavenumbers_cm-1": "797i 130 200 266 303 327 356 360 392 402 428 465 472 489 513 566 575 634 730 738 792 812 855 878 912 972 1028 1111 1146 1180 1198 1269 1347 1353 1385 1418 1784 2967 2996 3008 3022 3038", "structure_Å": "C1 0.00 0.00 1.15; H2 0.84 -1.17 1.79; C3 -1.33 0.07 1.56; C4 -2.25 -0.88 2.09; H5 -1.88 -1.71 2.70; C6 -3.69 -0.61 2.12; H7 -4.28 -1.30 2.73; C8 -4.15 0.77 2.09; H9 -5.05 0.97 2.68; C10 -3.37 1.88 1.64; C11 -3.69 3.23 2.06; H12 -4.39 3.33 2.91; C13 -2.98 4.37 1.61; H14 -2.98 5.27 2.23; Rh(s) -1.75 -1.33 0.03; Rh(s) 0.89 1.42 0.12; Rh(s) 1.05 -1.35 0.17; Rh(s) -1.85 1.56 0.30; Rh(s) -4.41 -1.24 0.10; Rh(s) -4.56 1.45 0.02; Rh(s) -4.49 4.18 0.14; Rh(s) -1.72 4.18 0.06"}}, "run_times": ["a search for a fragment's poses with the learned potential PET-MAD (94 atoms): 748 s on 16 vCPUs (AMD EPYC).", "a search for a step's saddles with the learned potential PET-MAD (94 atoms): 1,054 s on 16 vCPUs (AMD EPYC).", "rev-vdW-DF2 search for a saddle and its ends in our DFT code, with the learned potential PET-MAD choosing the steps (94 atoms): 1,690 s on 16 vCPUs (Intel Xeon).", "rev-vdW-DF2 relaxation of a slab in our DFT code (80 atoms): 67 s on 16 vCPUs (Intel Xeon).", "rev-vdW-DF2 single point on a slab in our DFT code, with a search for lower electronic states, 3 runs (80 to 94 atoms): 26 to 1,162 s each on 16 vCPUs (AMD EPYC, Intel Xeon).", "r²SCAN+rVV10 single point on a slab in our DFT code, with a search for lower electronic states, 2 runs (80 to 94 atoms): 309 to 559 s each on 16 vCPUs (Intel Xeon).", "optB88-vdW single point on a slab in our DFT code, with a search for lower electronic states, 2 runs (80 to 94 atoms): 62 to 98 s each on 16 vCPUs (AMD EPYC, Intel Xeon).", "RPBE single point on a slab in our DFT code, with a search for lower electronic states, 2 runs (80 to 94 atoms): 41 to 46 s each on 16 vCPUs (AMD EPYC, Intel Xeon).", "searches for saddles and their ends with a learned potential, and not DFT (94 atoms): 23 s on one shared H100.", "rev-vdW-DF2 force constants of an adsorbate by finite differences in our DFT code, 3 runs (94 atoms): 415 to 805 s each on 16 vCPUs (AMD EPYC, Intel Xeon)."]}